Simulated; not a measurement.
{"formula": "Cs4GeS4", "space_group": "P4_2/nmc", "property": "electric field gradients and quadrupole couplings", "method": {"name": "r²SCAN+rVV10", "program": "dft", "known_error": "In our tests on 74 crystals, 83 quadrupole couplings of various elements lay typically 10% from the measured ones, and within 25% four times in five, though small ones can be far off."}, "notes": ["The gradients are for atoms at rest. Vzz is the tensor's principal value of largest size. A coupling is the size of eQVzz/h, for the isotope's tabulated quadrupole moment Q (Stone, IAEA, INDC(NDS)-0833, 2021).", "The remaining notes are on the crystal's structure and ground state.", "The gap in r²SCAN+rVV10 is typically 20 to 30% too narrow, by our tests."], "caution": "Some of these results are doubtful; see the notes after them.", "values": {"sites": {"Cs": {"Vzz_1e21_V_per_m2": 5.98, "asymmetry": 0.86, "isotope": "133Cs", "quadrupole_coupling_size_MHz": 0.496, "highest_NQR_line_MHz": 0.098}, "Ge": {"Vzz_1e21_V_per_m2": 0.92, "asymmetry": 0.0, "isotope": "73Ge", "quadrupole_coupling_size_MHz": 4.34, "highest_NQR_line_MHz": 0.723}, "S": {"Vzz_1e21_V_per_m2": 15.3, "asymmetry": 0.13, "Vzz_axis": "towards a neighbouring Ge", "isotope": "33S", "quadrupole_coupling_size_MHz": 25.7, "highest_NQR_line_MHz": 12.9}}}, "structure": {"origin_choice": 2, "cell": {"a": 9.515, "c": 7.113}, "sites": [["Cs", "8g", 0.25, 0.0315, 0.597], ["Ge", "2a", 0.75, 0.25, 0.75], ["S", "8g", 0.25, 0.5546, 0.0767]], "relaxed_in": "r²SCAN+rVV10", "starting_structure": "a calculated one from the Alexandria database"}, "ground_state": {"method": "r²SCAN+rVV10", "program": "dft", "energy_above_hull_meV_per_atom": 16, "magnetic_order": "none"}, "notes_on_the_results": {"notes": ["Among the atoms of S, Vzz lies along 4 different directions.", "By Löwdin's projections, S's p orbital along the axis of Vzz holds 1.29 electrons, and the two across it 1.70 each on average. These counts move charge from anions to cations, so they compare only between sites with like neighbours, and to about 0.03 electron. In our tests such counts followed large changes of a gradient, but not always those of about 10%.", "Where the asymmetry is near 1, Vzz's sign and axis say little.", "The remaining notes are on the crystal's structure and ground state.", "The crystal lies 16 meV per atom above another structure of this formula, one built by analogy with a form of K₄GeS₄, in space group P-43n."]}, "run_times": {"this_property": ["r²SCAN+rVV10 single point with electric field gradients (18 atoms, 72 k-points): 39 s on 4 vCPUs (Intel Xeon).", "r²SCAN+rVV10 single point (18 atoms, 72 k-points): 67 s on 4 vCPUs (Intel Xeon).", "Together these used 7.1 vCPU-minutes."]}}